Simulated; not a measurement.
{"material": "amorphous Nb₀.₉Hf₀.₁O₂.₁N₀.₂₃ on InAs", "family": "amorphous insulators on silicon, germanium and other cubic channels", "design": {"channel": "InAs", "host": "Nb", "guest": "Hf", "share": 0.1, "nitrogen": 0.1}, "what": "one periodic stack of amorphous Nb₀.₉Hf₀.₁O₂.₁N₀.₂₃ and InAs(001), with two interfaces", "formula": "Hf5In48Nb42As40N12O109", "method": "A stack is periodic, with two abrupt interfaces on InAs(001), and has no native oxide, interlayer, hydrogen or fixed charge. Both of the channel's faces end in In. The insulator has just enough extra anions to take the electrons of the faces' cut bonds. The insulator was melted and quenched between the faces by the learned potential PET-MAD, with every mass set to 25 u, under restraints that keep the channel whole, its back bonds free of anions, the anions apart and the film unpolarised. Then r²SCAN relaxed it for up to about eight steps at one k-point, with the channel's inner planes held, and lined up the two sides by the potentials at their atoms. The insulator's edges are medians over 6 cells of the glass alone, which PET-MAD quenched and r²SCAN relaxed. They are from PBE0 with 1/ε∞ of exact exchange, in one snapshot of PET-MAD's zero-point and 300 K vibrations. The channel's edges are HSE06's at r²SCAN's lattice, with the valence edge raised as spin–orbit coupling raises r²SCAN's. The code is our DFT code, but for the channel's lattice and spin–orbit shift and the glass's ε∞, which are VASP's.", "check_against_measurements": {"summary": "This method failed its check, against internal photoemission from one group on 12 channels and photoemission from seven groups on silicon. Between channels, a change in the insulator's conduction edge over the channel's valence edge was 0.68 eV off (root mean square), where 0.5 was allowed and predicting no change gives 0.70. A change of insulator was 0.69 eV off for electrons, against 0.64, and 0.87 for holes, against 0.92. Without silica, both were about twice as far off as predicting no change. Against internal photoemission, the conduction edges of insulators other than silica lay 0.5 eV too low on silicon, on average, and 0.5 eV too high on germanium. Barriers for holes were 0.7 eV too high on average, and Al₂O₃'s and HfO₂'s on silicon 0.9 to 2.3 eV too high. Nine of the alloy channels weren't compared, SiGe among them. The channel's gap, which the barrier for electrons subtracts, is unchecked, as are the density, the permittivity and the bonds.", "properties": {}}, "caveats": ["The potential feels no long-range field, and it sets where the ions near the interface end up, and so the interface's dipole. Melting eight pairs again in r²SCAN moved their mean barriers by up to 0.7 eV, and the standard errors leave that out.", "A stack has a gap if r²SCAN gives it over 0.3 eV at its one k-point. The others are averaged in, and the mean is unsound if they are the majority.", "By our own rule, a cell is partly crystallised if its cations' strongest Bragg peak is over half a perfect crystal's. Glassy ones have 0.15 to 0.4 of it, and some lie between.", "The hybrid's gaps of these glasses can miss those of real films by about 2 eV either way. Silica's is 9.9 eV against a measured 8.9 (Afanas'ev and Stesmans, 2000)."], "this_stack": {"electron_barrier_ev": 1.779, "hole_barrier_ev": 2.462, "r2scan_gap_at_one_k_point_ev": 1.251}, "mean_of_all_stacks": {"electron_barrier_ev": 1.987, "hole_barrier_ev": 2.255, "percent_with_a_gap": 90.0}, "partly_crystallised": false, "strongest_bragg_peak_of_the_cations": 0.179, "mean_atom_of_the_channel_faces": {"bonds_to_insulator_anions": 2.438, "bonds_to_insulator_cations": 0.125, "bonds_along_the_face": 0.0, "share_with_under_four_bonds": 0.0}, "largest_force_left_ev_angstrom": 0.43, "quench_ps": 14.1, "structure_from_learned_potential": {"lattice_angstrom": [[12.219, 0.0, 0.0], [0.0, 12.219, 0.0], [0.0, 0.0, 37.605]], "sites_fractional": [["In", 0.9752, 0.9934, 0.3985], ["In", 0.2998, 0.2461, 0.4207], ["In", 0.9551, 0.4627, 0.4069], ["In", 0.2757, 0.7597, 0.4014], ["In", 0.4806, 0.005, 0.4157], ["In", 0.776, 0.2365, 0.3993], ["In", 0.4984, 0.4946, 0.4064], ["In", 0.7614, 0.7757, 0.4057], ["As", 0.1294, 0.3697, 0.3734], ["As", 0.3711, 0.1233, 0.3674], ["As", 0.1286, 0.8744, 0.3659], ["As", 0.3807, 0.6189, 0.3622], ["As", 0.6245, 0.3667, 0.3663], ["As", 0.8813, 0.1223, 0.3525], ["As", 0.6183, 0.8899, 0.3684], ["As", 0.8662, 0.6243, 0.3674], ["In", 0.0167, 0.2638, 0.3243], ["In", 0.2481, 0.0008, 0.3245], ["In", 0.9981, 0.7454, 0.3259], ["In", 0.2396, 0.4934, 0.3265], ["In", 0.4977, 0.2485, 0.3251], ["In", 0.7406, 0.9926, 0.3225], ["In", 0.5063, 0.7551, 0.3254], ["In", 0.7452, 0.4988, 0.3253], ["As", 0.125, 0.125, 0.2843], ["As", 0.375, 0.375, 0.2843], ["As", 0.125, 0.625, 0.2843], ["As", 0.375, 0.875, 0.2843], ["As", 0.625, 0.125, 0.2843], ["As", 0.875, 0.375, 0.2843], ["As", 0.625, 0.625, 0.2843], ["As", 0.875, 0.875, 0.2843], ["In", 0.0, 0.0, 0.2437], ["In", 0.25, 0.25, 0.2437], ["In", 0.0, 0.5, 0.2437], ["In", 0.25, 0.75, 0.2437], ["In", 0.5, 0.0, 0.2437], ["In", 0.75, 0.25, 0.2437], ["In", 0.5, 0.5, 0.2437], ["In", 0.75, 0.75, 0.2437], ["As", 0.125, 0.375, 0.2031], ["As", 0.375, 0.125, 0.2031], ["As", 0.125, 0.875, 0.2031], ["As", 0.375, 0.625, 0.2031], ["As", 0.625, 0.375, 0.2031], ["As", 0.875, 0.125, 0.2031], ["As", 0.625, 0.875, 0.2031], ["As", 0.875, 0.625, 0.2031], ["In", 0.0, 0.25, 0.1625], ["In", 0.25, 0.0, 0.1625], ["In", 0.0, 0.75, 0.1625], ["In", 0.25, 0.5, 0.1625], ["In", 0.5, 0.25, 0.1625], ["In", 0.75, 0.0, 0.1625], ["In", 0.5, 0.75, 0.1625], ["In", 0.75, 0.5, 0.1625], ["As", 0.125, 0.125, 0.1218], ["As", 0.375, 0.375, 0.1218], ["As", 0.125, 0.625, 0.1218], ["As", 0.375, 0.875, 0.1218], ["As", 0.625, 0.125, 0.1218], ["As", 0.875, 0.375, 0.1218], ["As", 0.625, 0.625, 0.1218], ["As", 0.875, 0.875, 0.1218], ["In", 0.9939, 0.0061, 0.0812], ["In", 0.2485, 0.2529, 0.0819], ["In", 0.9963, 0.5076, 0.0802], ["In", 0.2427, 0.756, 0.0813], ["In", 0.4999, 0.0006, 0.0801], ["In", 0.7378, 0.2595, 0.0807], ["In", 0.4995, 0.5027, 0.0796], ["In", 0.7474, 0.7507, 0.0807], ["As", 0.127, 0.3815, 0.0401], ["As", 0.3791, 0.136, 0.0411], ["As", 0.1127, 0.8758, 0.0402], ["As", 0.3698, 0.6335, 0.0412], ["As", 0.6255, 0.386, 0.0353], ["As", 0.8655, 0.1361, 0.042], ["As", 0.6257, 0.8766, 0.0381], ["As", 0.8669, 0.6273, 0.0384], ["In", 0.9845, 0.2699, 0.0028], ["In", 0.222, 0.0316, 0.0085], ["In", 0.9608, 0.7806, 0.999], ["In", 0.26, 0.4989, 0.0002], ["In", 0.4833, 0.2756, 0.9952], ["In", 0.7657, 0.995, 0.0009], ["In", 0.496, 0.7508, 0.9985], ["In", 0.7566, 0.5081, 0.9891], ["O", 0.0864, 0.7778, 0.6876], ["O", 0.1721, 0.2416, 0.458], ["O", 0.7985, 0.6123, 0.947], ["Nb", 0.6155, 0.3038, 0.9099], ["O", 0.2152, 0.0729, 0.6485], ["O", 0.9632, 0.064, 0.672], ["Nb", 0.3646, 0.6692, 0.5344], ["O", 0.8642, 0.8156, 0.9076], ["O", 0.4463, 0.1264, 0.8366], ["O", 0.4912, 0.6234, 0.633], ["O", 0.1922, 0.7018, 0.445], ["O", 0.4553, 0.26, 0.8936], ["O", 0.0307, 0.9058, 0.6281], ["O", 0.9996, 0.3291, 0.4879], ["O", 0.2963, 0.2707, 0.6691], ["O", 0.0317, 0.2218, 0.6256], ["O", 0.0029, 0.6939, 0.9544], ["Nb", 0.8311, 0.9716, 0.9154], ["O", 0.2376, 0.2315, 0.5929], ["Nb", 0.0991, 0.6343, 0.4756], ["N", 0.665, 0.0982, 0.5254], ["O", 0.8322, 0.1663, 0.8091], ["O", 0.4701, 0.5507, 0.8942], ["N", 0.1089, 0.3781, 0.5477], ["Nb", 0.0153, 0.1814, 0.4659], ["Hf", 0.6405, 0.2411, 0.6404], ["Nb", 0.1727, 0.3496, 0.4999], ["Nb", 0.3238, 0.1854, 0.6301], ["Hf", 0.5207, 0.1613, 0.4898], ["Nb", 0.1426, 0.6658, 0.9279], ["Nb", 0.8792, 0.5635, 0.6216], ["Hf", 0.9274, 0.4146, 0.5314], ["O", 0.015, 0.5742, 0.5279], ["Nb", 0.3943, 0.7002, 0.8845], ["O", 0.4062, 0.321, 0.7273], ["O", 0.4097, 0.4488, 0.9723], ["Nb", 0.7354, 0.3803, 0.4725], ["O", 0.4563, 0.7658, 0.5075], ["O", 0.4411, 0.0935, 0.5322], ["O", 0.2573, 0.6395, 0.8929], ["Nb", 0.5079, 0.0407, 0.7999], ["Nb", 0.7782, 0.5383, 0.8287], ["O", 0.0392, 0.6689, 0.8904], ["O", 0.9916, 0.0276, 0.9214], ["O", 0.4169, 0.0905, 0.762], ["Nb", 0.0936, 0.2341, 0.5665], ["O", 0.9004, 0.4403, 0.6508], ["O", 0.4029, 0.653, 0.8377], ["O", 0.6129, 0.1662, 0.5892], ["O", 0.801, 0.9074, 0.6809], ["O", 0.0378, 0.2694, 0.9439], ["O", 0.8984, 0.7369, 0.7321], ["O", 0.531, 0.3208, 0.5055], ["O", 0.0142, 0.9507, 0.5225], ["Nb", 0.9473, 0.9003, 0.4789], ["O", 0.3943, 0.3846, 0.4371], ["Nb", 0.3294, 0.6008, 0.6225], ["O", 0.1198, 0.1793, 0.5221], ["Nb", 0.069, 0.0654, 0.6365], ["O", 0.6711, 0.2203, 0.4647], ["Nb", 0.3255, 0.9081, 0.9383], ["O", 0.5934, 0.6075, 0.9814], ["O", 0.8684, 0.3739, 0.9728], ["O", 0.6447, 0.7454, 0.4459], ["O", 0.8563, 0.8468, 0.5669], ["N", 0.5782, 0.242, 0.7901], ["O", 0.0346, 0.0132, 0.4536], ["O", 0.6067, 0.9249, 0.5685], ["N", 0.2272, 0.0237, 0.9509], ["O", 0.8407, 0.0885, 0.8789], ["Nb", 0.7999, 0.776, 0.7751], ["O", 0.7323, 0.5943, 0.6195], ["N", 0.8198, 0.2242, 0.6587], ["O", 0.6161, 0.0573, 0.7559], ["Nb", 0.9219, 0.3547, 0.9226], ["Nb", 0.101, 0.1172, 0.9372], ["Nb", 0.804, 0.0703, 0.6831], ["O", 0.4657, 0.2625, 0.6333], ["O", 0.9999, 0.5713, 0.4465], ["O", 0.7523, 0.2972, 0.5983], ["O", 0.7027, 0.9311, 0.8854], ["O", 0.4265, 0.5312, 0.5232], ["Nb", 0.0024, 0.9063, 0.5706], ["O", 0.5855, 0.396, 0.8649], ["N", 0.4523, 0.5979, 0.4528], ["O", 0.4173, 0.0614, 0.608], ["O", 0.3505, 0.2286, 0.9618], ["N", 0.8333, 0.0638, 0.5691], ["Nb", 0.6077, 0.5558, 0.6555], ["O", 0.4228, 0.3844, 0.8222], ["O", 0.662, 0.0153, 0.8188], ["O", 0.4191, 0.0316, 0.9175], ["O", 0.7474, 0.0442, 0.9473], ["Nb", 0.4493, 0.4324, 0.4841], ["O", 0.2053, 0.1752, 0.9017], ["Nb", 0.52, 0.0542, 0.5718], ["O", 0.602, 0.4503, 0.4586], ["O", 0.4056, 0.8847, 0.9788], ["O", 0.0019, 0.7627, 0.4852], ["N", 0.0885, 0.7835, 0.573], ["O", 0.7707, 0.0698, 0.4226], ["O", 0.3495, 0.8468, 0.8914], ["O", 0.0856, 0.1281, 0.989], ["Nb", 0.7515, 0.9523, 0.5469], ["O", 0.5829, 0.0189, 0.4623], ["O", 0.9788, 0.2064, 0.4214], ["O", 0.9039, 0.7046, 0.6538], ["O", 0.6985, 0.6489, 0.6846], ["O", 0.1712, 0.4864, 0.4795], ["O", 0.8461, 0.6264, 0.7937], ["O", 0.0329, 0.6149, 0.611], ["N", 0.795, 0.9285, 0.4956], ["O", 0.3846, 0.7035, 0.5809], ["O", 0.4137, 0.1442, 0.4505], ["O", 0.8772, 0.1365, 0.4847], ["Nb", 0.7378, 0.0655, 0.47], ["Nb", 0.5199, 0.2679, 0.8348], ["O", 0.5662, 0.2587, 0.6915], ["O", 0.3423, 0.4744, 0.6489], ["Nb", 0.757, 0.1949, 0.5564], ["O", 0.6313, 0.555, 0.8163], ["O", 0.7095, 0.7835, 0.8189], ["O", 0.8191, 0.4851, 0.4968], ["O", 0.5541, 0.7604, 0.8767], ["Nb", 0.4989, 0.7387, 0.4588], ["O", 0.3249, 0.3432, 0.5025], ["O", 0.239, 0.5519, 0.5837], ["O", 0.8906, 0.869, 0.4287], ["O", 0.7744, 0.304, 0.9086], ["O", 0.2094, 0.7955, 0.9439], ["O", 0.8883, 0.4786, 0.5802], ["N", 0.8431, 0.9255, 0.7802], ["Nb", 0.7638, 0.0547, 0.7803], ["O", 0.6557, 0.2107, 0.8649], ["O", 0.224, 0.6952, 0.6403], ["O", 0.787, 0.3046, 0.5211], ["O", 0.0694, 0.0559, 0.5846], ["O", 0.6322, 0.4099, 0.6431], ["O", 0.6681, 0.0843, 0.6604], ["Nb", 0.1156, 0.63, 0.5614], ["O", 0.8012, 0.1076, 0.7299], ["Nb", 0.4357, 0.3606, 0.6813], ["O", 0.9498, 0.2804, 0.8764], ["Nb", 0.5011, 0.5441, 0.9466], ["Hf", 0.5184, 0.2022, 0.7419], ["O", 0.4343, 0.6873, 0.942], ["O", 0.4122, 0.84, 0.4289], ["O", 0.9332, 0.2657, 0.5671], ["Nb", 0.8195, 0.2233, 0.8565], ["O", 0.8085, 0.6099, 0.871], ["N", 0.8195, 0.3752, 0.4308], ["Nb", 0.8047, 0.7598, 0.6954], ["Nb", 0.6221, 0.8632, 0.8497], ["Hf", 0.4947, 0.5151, 0.8413], ["O", 0.702, 0.7856, 0.7384], ["O", 0.9523, 0.492, 0.913], ["O", 0.4902, 0.9022, 0.8203], ["Nb", 0.0673, 0.7546, 0.6437], ["N", 0.2144, 0.6729, 0.522], ["O", 0.5108, 0.4941, 0.6919], ["O", 0.1795, 0.5462, 0.9557], ["O", 0.875, 0.9001, 0.973], ["O", 0.8076, 0.3915, 0.833], ["Nb", 0.3542, 0.1678, 0.9178], ["Nb", 0.8921, 0.6649, 0.9128], ["O", 0.5816, 0.2314, 0.9512], ["O", 0.6174, 0.4437, 0.9342], ["Nb", 0.8907, 0.3027, 0.6251]]}, "structure_after_r2scan": {"lattice_angstrom": [[12.219, 0.0, 0.0], [0.0, 12.219, 0.0], [0.0, 0.0, 37.605]], "sites_fractional": [["In", 0.9813, 0.0125, 0.4054], ["In", 0.32, 0.2315, 0.4203], ["In", 0.9707, 0.4482, 0.4098], ["In", 0.2743, 0.7649, 0.4036], ["In", 0.4988, 0.9947, 0.4161], ["In", 0.7608, 0.2408, 0.4048], ["In", 0.484, 0.5018, 0.3991], ["In", 0.7664, 0.7576, 0.4065], ["As", 0.1362, 0.3563, 0.3734], ["As", 0.3814, 0.1109, 0.3662], ["As", 0.1207, 0.8789, 0.37], ["As", 0.3667, 0.6284, 0.3591], ["As", 0.6224, 0.3705, 0.3667], ["As", 0.8731, 0.1289, 0.3585], ["As", 0.6307, 0.8825, 0.3692], ["As", 0.876, 0.6103, 0.3694], ["In", 0.0109, 0.2595, 0.3255], ["In", 0.2441, 0.9973, 0.3255], ["In", 0.9974, 0.7439, 0.3276], ["In", 0.2328, 0.4874, 0.326], ["In", 0.4981, 0.2477, 0.3251], ["In", 0.7458, 0.9976, 0.3236], ["In", 0.5077, 0.7571, 0.3253], ["In", 0.748, 0.4985, 0.3256], ["As", 0.125, 0.125, 0.2843], ["As", 0.375, 0.375, 0.2843], ["As", 0.125, 0.625, 0.2843], ["As", 0.375, 0.875, 0.2843], ["As", 0.625, 0.125, 0.2843], ["As", 0.875, 0.375, 0.2843], ["As", 0.625, 0.625, 0.2843], ["As", 0.875, 0.875, 0.2843], ["In", 0.0, 0.0, 0.2437], ["In", 0.25, 0.25, 0.2437], ["In", 0.0, 0.5, 0.2437], ["In", 0.25, 0.75, 0.2437], ["In", 0.5, 0.0, 0.2437], ["In", 0.75, 0.25, 0.2437], ["In", 0.5, 0.5, 0.2437], ["In", 0.75, 0.75, 0.2437], ["As", 0.125, 0.375, 0.2031], ["As", 0.375, 0.125, 0.2031], ["As", 0.125, 0.875, 0.2031], ["As", 0.375, 0.625, 0.2031], ["As", 0.625, 0.375, 0.2031], ["As", 0.875, 0.125, 0.2031], ["As", 0.625, 0.875, 0.2031], ["As", 0.875, 0.625, 0.2031], ["In", 0.0, 0.25, 0.1625], ["In", 0.25, 0.0, 0.1625], ["In", 0.0, 0.75, 0.1625], ["In", 0.25, 0.5, 0.1625], ["In", 0.5, 0.25, 0.1625], ["In", 0.75, 0.0, 0.1625], ["In", 0.5, 0.75, 0.1625], ["In", 0.75, 0.5, 0.1625], ["As", 0.125, 0.125, 0.1218], ["As", 0.375, 0.375, 0.1218], ["As", 0.125, 0.625, 0.1218], ["As", 0.375, 0.875, 0.1218], ["As", 0.625, 0.125, 0.1218], ["As", 0.875, 0.375, 0.1218], ["As", 0.625, 0.625, 0.1218], ["As", 0.875, 0.875, 0.1218], ["In", 0.9964, 0.003, 0.0808], ["In", 0.2514, 0.2498, 0.0818], ["In", 0.9976, 0.5062, 0.0803], ["In", 0.2443, 0.754, 0.0812], ["In", 0.5013, 0.9991, 0.0801], ["In", 0.7403, 0.2571, 0.0804], ["In", 0.5031, 0.4997, 0.0795], ["In", 0.749, 0.7493, 0.0803], ["As", 0.1302, 0.3803, 0.0409], ["As", 0.383, 0.1347, 0.0408], ["As", 0.1153, 0.8733, 0.0396], ["As", 0.3745, 0.6324, 0.0419], ["As", 0.6296, 0.3833, 0.0355], ["As", 0.8681, 0.1324, 0.0415], ["As", 0.6264, 0.8743, 0.0376], ["As", 0.87, 0.6255, 0.0386], ["In", 0.9931, 0.263, 0.0036], ["In", 0.2293, 0.0265, 0.0084], ["In", 0.9637, 0.7776, 0.9983], ["In", 0.2666, 0.4957, 0.0016], ["In", 0.4853, 0.2752, 0.995], ["In", 0.7654, 0.9937, 0.0002], ["In", 0.5001, 0.7451, 0.9976], ["In", 0.761, 0.5049, 0.9896], ["O", 0.1245, 0.7147, 0.6919], ["O", 0.2078, 0.226, 0.462], ["O", 0.8051, 0.6084, 0.9479], ["Nb", 0.6238, 0.2934, 0.9108], ["O", 0.2522, 0.0469, 0.654], ["O", 0.999, 0.034, 0.6725], ["Nb", 0.3929, 0.64, 0.5386], ["O", 0.8751, 0.8089, 0.9078], ["O", 0.4652, 0.1145, 0.835], ["O", 0.536, 0.6239, 0.6404], ["O", 0.2259, 0.6852, 0.449], ["O", 0.4661, 0.2466, 0.894], ["O", 0.0793, 0.8686, 0.6344], ["O", 0.0349, 0.3144, 0.493], ["O", 0.326, 0.2702, 0.6594], ["O", 0.0681, 0.1853, 0.624], ["O", 0.0098, 0.6862, 0.9552], ["Nb", 0.8353, 0.9636, 0.9162], ["O", 0.2707, 0.1801, 0.5916], ["Nb", 0.1359, 0.611, 0.4793], ["N", 0.6811, 0.098, 0.5258], ["O", 0.8551, 0.1536, 0.8106], ["O", 0.4756, 0.5404, 0.8957], ["N", 0.1708, 0.3417, 0.5502], ["Nb", 0.0372, 0.1651, 0.4768], ["Hf", 0.6783, 0.2141, 0.6433], ["Nb", 0.2331, 0.3267, 0.501], ["Nb", 0.3525, 0.1513, 0.6316], ["Hf", 0.5335, 0.1655, 0.4895], ["Nb", 0.1496, 0.6582, 0.9286], ["Nb", 0.9193, 0.5334, 0.6253], ["Hf", 0.9503, 0.3999, 0.5316], ["O", 0.0586, 0.5381, 0.5282], ["Nb", 0.403, 0.691, 0.885], ["O", 0.4374, 0.2875, 0.7196], ["O", 0.4164, 0.4431, 0.9744], ["Nb", 0.7504, 0.3777, 0.4768], ["O", 0.4715, 0.7405, 0.5086], ["O", 0.4612, 0.0882, 0.5308], ["O", 0.2657, 0.6328, 0.8942], ["Nb", 0.5336, 0.0305, 0.7989], ["Nb", 0.7885, 0.5257, 0.8301], ["O", 0.0462, 0.6602, 0.8909], ["O", 0.9952, 0.024, 0.9237], ["O", 0.451, 0.0732, 0.7593], ["Nb", 0.127, 0.206, 0.5669], ["O", 0.9471, 0.4051, 0.6511], ["O", 0.4101, 0.6405, 0.8385], ["O", 0.6395, 0.1546, 0.5906], ["O", 0.8394, 0.8785, 0.6806], ["O", 0.0449, 0.2655, 0.9459], ["O", 0.9306, 0.7177, 0.735], ["O", 0.5879, 0.3216, 0.4986], ["O", 0.0262, 0.9075, 0.5272], ["Nb", 0.9627, 0.8627, 0.4777], ["O", 0.4186, 0.3738, 0.4345], ["Nb", 0.3806, 0.5939, 0.6231], ["O", 0.1325, 0.1379, 0.5225], ["Nb", 0.1067, 0.0288, 0.639], ["O", 0.6995, 0.2031, 0.4584], ["Nb", 0.3307, 0.902, 0.9393], ["O", 0.6001, 0.6008, 0.9826], ["O", 0.8738, 0.3684, 0.9741], ["O", 0.6477, 0.7422, 0.4469], ["O", 0.8769, 0.8298, 0.5759], ["N", 0.5974, 0.2319, 0.7906], ["O", 0.0475, 0.9765, 0.4596], ["O", 0.6354, 0.9131, 0.5668], ["N", 0.2323, 0.0186, 0.9509], ["O", 0.8468, 0.0771, 0.8796], ["Nb", 0.8256, 0.7594, 0.7772], ["O", 0.7692, 0.5412, 0.6265], ["N", 0.8605, 0.1904, 0.6598], ["O", 0.6496, 0.047, 0.7567], ["Nb", 0.927, 0.3485, 0.9246], ["Nb", 0.1066, 0.1145, 0.9371], ["Nb", 0.8373, 0.0399, 0.6844], ["O", 0.5041, 0.2075, 0.6429], ["O", 0.0487, 0.5333, 0.4499], ["O", 0.7867, 0.2793, 0.6022], ["O", 0.7078, 0.9171, 0.8868], ["O", 0.4532, 0.5076, 0.5214], ["Nb", 0.0307, 0.8724, 0.5736], ["O", 0.5959, 0.3875, 0.867], ["N", 0.4632, 0.586, 0.45], ["O", 0.4509, 0.0404, 0.6046], ["O", 0.3539, 0.2242, 0.9615], ["N", 0.8574, 0.0554, 0.5707], ["Nb", 0.6376, 0.5324, 0.6605], ["O", 0.4374, 0.3732, 0.8226], ["O", 0.6857, 0.0002, 0.8189], ["O", 0.4275, 0.0232, 0.9194], ["O", 0.7495, 0.0412, 0.9469], ["Nb", 0.4859, 0.4327, 0.4777], ["O", 0.2121, 0.1681, 0.9017], ["Nb", 0.5508, 0.0447, 0.568], ["O", 0.6316, 0.4675, 0.459], ["O", 0.4041, 0.8798, 0.9812], ["O", 0.0342, 0.7305, 0.4877], ["N", 0.1085, 0.7411, 0.5765], ["O", 0.8203, 0.0195, 0.4312], ["O", 0.3611, 0.8375, 0.8931], ["O", 0.0945, 0.1234, 0.9894], ["Nb", 0.7853, 0.9324, 0.5511], ["O", 0.602, 0.0104, 0.4639], ["O", 0.0247, 0.1679, 0.4288], ["O", 0.9381, 0.673, 0.655], ["O", 0.7378, 0.6164, 0.6892], ["O", 0.2311, 0.464, 0.4835], ["O", 0.8644, 0.6087, 0.7961], ["O", 0.0847, 0.5732, 0.6178], ["N", 0.8161, 0.915, 0.5002], ["O", 0.4416, 0.6856, 0.5829], ["O", 0.4413, 0.1339, 0.4474], ["O", 0.8982, 0.1286, 0.4906], ["Nb", 0.7531, 0.0456, 0.4733], ["Nb", 0.536, 0.2567, 0.8345], ["O", 0.6278, 0.246, 0.6952], ["O", 0.3963, 0.4621, 0.6468], ["Nb", 0.7772, 0.1806, 0.5572], ["O", 0.6422, 0.5422, 0.8172], ["O", 0.726, 0.7672, 0.8184], ["O", 0.8424, 0.4785, 0.499], ["O", 0.566, 0.7435, 0.8757], ["Nb", 0.5033, 0.7296, 0.459], ["O", 0.386, 0.3009, 0.4997], ["O", 0.2963, 0.5396, 0.5822], ["O", 0.9021, 0.8173, 0.4344], ["O", 0.783, 0.2927, 0.9102], ["O", 0.2145, 0.789, 0.9444], ["O", 0.9275, 0.4737, 0.58], ["N", 0.8706, 0.9058, 0.7845], ["Nb", 0.7938, 0.0383, 0.7824], ["O", 0.6673, 0.202, 0.8654], ["O", 0.2707, 0.68, 0.6408], ["O", 0.8088, 0.2989, 0.5239], ["O", 0.0985, 0.0142, 0.5878], ["O", 0.6227, 0.3815, 0.6425], ["O", 0.7009, 0.0566, 0.663], ["Nb", 0.151, 0.5962, 0.5647], ["O", 0.839, 0.0756, 0.7313], ["Nb", 0.477, 0.3399, 0.6756], ["O", 0.9602, 0.2673, 0.8791], ["Nb", 0.5092, 0.5358, 0.9476], ["Hf", 0.5568, 0.1884, 0.7401], ["O", 0.4466, 0.682, 0.943], ["O", 0.4202, 0.8341, 0.4299], ["O", 0.9699, 0.2572, 0.5681], ["Nb", 0.8323, 0.214, 0.8575], ["O", 0.8151, 0.599, 0.8723], ["N", 0.8363, 0.3657, 0.4347], ["Nb", 0.8384, 0.7338, 0.6979], ["Nb", 0.6362, 0.8465, 0.8495], ["Hf", 0.5046, 0.5046, 0.8425], ["O", 0.7341, 0.7711, 0.7382], ["O", 0.9585, 0.4853, 0.9146], ["O", 0.51, 0.8919, 0.8203], ["Nb", 0.107, 0.7145, 0.6472], ["N", 0.2429, 0.6547, 0.526], ["O", 0.5485, 0.4715, 0.6966], ["O", 0.1862, 0.5397, 0.9569], ["O", 0.8708, 0.8926, 0.9726], ["O", 0.8179, 0.3782, 0.8356], ["Nb", 0.3608, 0.1589, 0.9184], ["Nb", 0.9, 0.6582, 0.9133], ["O", 0.5858, 0.2252, 0.9525], ["O", 0.6239, 0.434, 0.936], ["Nb", 0.9291, 0.2693, 0.6258]]}, "definitions": "The barrier for holes is the channel's valence edge less the insulator's, and that for electrons is the insulator's conduction edge less the channel's. By our own rule, the glass's valence edge passes over one filled level for every 20 anions, which in oxides usually puts it 0.2 to 0.7 eV under the highest, and with nitrogen can put it further. Its conduction edge passes over up to as many empty levels that are spread over fewer than ten atoms.", "run_times": ["r²SCAN and HSE06 on the channel's crystal in our DFT code (8 atoms): 52 s on 16 vCPUs (AMD EPYC).", "melt, quench and vibrations of the glass with PET-MAD, 6 runs (100 atoms): 1,738 to 2,160 s each on 4 vCPUs (AMD EPYC).", "r²SCAN relaxation of the glass in our DFT code, 6 runs (100 atoms): 207 to 495 s each on 16 vCPUs (AMD EPYC, Intel Xeon).", "levels of the glass in our DFT code, once with HSE06 and twice with dielectric-dependent PBE0, 6 runs (100 atoms): 319 to 639 s each on 16 vCPUs (AMD EPYC, Intel Xeon).", "melt and quench of the insulator on the channel with PET-MAD, 10 runs (256 atoms): 662 to 1,524 s each on 16 vCPUs (AMD EPYC, Intel Xeon).", "r²SCAN relaxation of the stack in our DFT code, 10 runs (256 atoms): 535 to 1,210 s each on 16 vCPUs (AMD EPYC, Intel Xeon)."]}